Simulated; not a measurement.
{"formula": "Li4Sc3USe8", "space_group": "R-3m", "property": "band gap", "method": {"name": "HSE06, without phonons or spin–orbit coupling", "program": "dft", "known_error": "We have no test on such magnets, and in our tests on four magnetic dioxides of actinides HSE06 missed the measured gap by 0.3 eV on average."}, "notes": ["Whether the gap is direct is left open, since the calculated cell is nearly 4 copies of a smaller one, whose bands it folds together.", "HSE06 with spin–orbit coupling isn't set up here for magnets.", "Spin–orbit coupling, which is left out, splits a partly filled f shell, and may change this gap markedly.", "The remaining notes are on the crystal's structure and ground state.", "A partly filled 5f shell has several states in r²SCAN, and a calculation can end in one that is up to 0.1 eV per atom above the lowest, with another gap and another ranking of the magnetic orders.", "The ground state's moments on uranium are the spins alone, without the orbital moments that spin–orbit coupling brings. The real moments on uranium, and their order, may be quite different, or they may vanish.", "r²SCAN puts the filled 5f levels of uranium too high and the empty ones too low, which can close a gap, and then makes its magnetic order unreliable.", "r²SCAN can give a metal moments that are too large, or that the real one lacks, and can choose the wrong order."], "caution": "The crystal's structure or ground state is in some doubt; see the notes after the results.", "values": {"band_gap_eV": 0.3, "gap_type": null, "least_direct_gap_eV": null, "band_gap_with_spin_orbit_eV": null}, "structure": {"cell": {"a": 7.87, "c": 19.321}, "sites": [["Li", "3a", 0, 0, 0], ["Li", "9e", 0.5, 0, 0], ["Sc", "9d", 0.5, 0, 0.5], ["U", "3b", 0, 0, 0.5], ["Se", "6c", 0, 0, 0.2462], ["Se", "18h", 0.1593, 0.8407, 0.0841]], "relaxed_in": "r²SCAN", "starting_structure": "a calculated one from the Alexandria database"}, "ground_state": {"method": "r²SCAN", "program": "dft", "energy_above_hull_meV_per_atom": 23, "band_gap_eV": 0.0, "band_gap_with_spin_orbit_eV": 0.0, "magnetic_order": "ferromagnetic", "kind_of_order_is_decided_in_this_method": false}, "notes_on_the_results": {"notes": ["The remaining notes are on the crystal's structure and ground state.", "The magnetic order is undecided, since the lowest states are too close to rank with confidence.", "The ground state's bands, in r²SCAN, touch or overlap only slightly, and that functional can close a real gap."]}, "run_times": {"this_property": ["HSE06 single point with band energies, 5 runs (16 atoms, 50 k-points, spin-polarised): from 9.9 min (bands at 3 k-points) to 12 min (bands at 6 k-points) on 16 vCPUs (Intel Xeon), summing to 54 min.", "HSE06 single point with band energies (16 atoms, 50 k-points, bands at 5 k-points, spin-polarised): 5.1 min on 32 vCPUs (Intel Xeon).", "PBEsol+U single point, 2 runs (16 atoms, 2×2×2 k-mesh, spin-polarised): 13 to 18 s each on 4 vCPUs (Intel Xeon).", "PBEsol+U search for the lowest filling of the orbitals (16 atoms, 2×2×2 k-mesh, spin-polarised, light settings): 86 s on 4 vCPUs (Intel Xeon).", "Together these used 17 vCPU-hours."]}}